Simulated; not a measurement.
{"formula": "GdY3V4O16", "space_group": "C222", "property": "electric field gradients and quadrupole couplings", "method": {"name": "r²SCAN", "program": "dft", "known_error": "In our tests on 74 crystals, none a known magnet or with a U, 83 quadrupole couplings lay typically 10% from the measured ones, but small ones can be far off, and in four salts with nearly degenerate d orbitals Fe's Mössbauer splittings were mostly 1.6 to 3 times too large."}, "notes": ["The gradients are for atoms at rest. Vzz is the tensor's principal value of largest size. A coupling is the size of eQVzz/h, for the isotope's tabulated quadrupole moment Q (Stone, IAEA, INDC(NDS)-0833, 2021). A site's number counts its element's sites in the structure's order.", "Spin–orbit coupling is left out, which can move the gradients at and beside Gd. In our tests it moved some heavy elements' by next to nothing, and Bi's in Bi₂Se₃ by over half.", "The gradient at Gd is less sure than the known error says: in our tests on three metals, Gd's was 0.4 to 1.6 times the measured one.", "The gradients are those of the magnetic state, whose order, uneven filling of the orbitals or slight distortion can give a site a gradient or an asymmetry that the structure's symmetry forbids. Where it makes a site's atoms differ, the largest is given. An NQR line leaves out the hyperfine field of that order, which would split it.", "The remaining notes are on the crystal's structure and ground state.", "In a wide-gap oxide of Ti, V, Nb, Ta, Mo or W, the gap in r²SCAN is typically 0 to 15% below the measured edge of absorption, by our tests.", "r²SCAN can choose the wrong magnetic order, or give one to a crystal that really has none."], "caution": "The crystal's structure or ground state is in some doubt; see the notes after the results.", "structure": {"cell": {"a": 6.298, "b": 10.111, "c": 10.114}, "sites": [["Gd", "2a", 0, 0, 0], ["Y", "2c", 0.5, 0, 0.5], ["Y", "4k", 0.25, 0.25, 0.2511], ["V", "2b", 0, 0.5, 0], ["V", "2d", 0, 0, 0.5], ["V", "4k", 0.25, 0.25, 0.7475], ["O", "8l", 0.0759, 0.1591, 0.8394], ["O", "8l", 0.0763, 0.3421, 0.6564], ["O", "8l", 0.1717, 0.4076, 0.0923], ["O", "8l", 0.1733, 0.0918, 0.4081]], "relaxed_in": "r²SCAN", "starting_structure": "a calculated one from the Materials Project"}, "values": {"sites": {"Gd": {"Vzz_1e21_V_per_m2": 6.69, "asymmetry": 0.17, "isotope": "155Gd", "quadrupole_coupling_size_MHz": 206, "highest_NQR_line_MHz": 103}, "Y1": {"Vzz_1e21_V_per_m2": 4.59, "asymmetry": 0.11}, "Y2": {"Vzz_1e21_V_per_m2": 3.69, "asymmetry": 0.0}, "V1": {"Vzz_1e21_V_per_m2": -3.63, "asymmetry": 0.02, "Vzz_axis": "along a", "isotope": "51V", "quadrupole_coupling_size_MHz": 4.57, "highest_NQR_line_MHz": 0.979}, "V2": {"Vzz_1e21_V_per_m2": -3.99, "asymmetry": 0.02, "Vzz_axis": "along a", "isotope": "51V", "quadrupole_coupling_size_MHz": 5.02, "highest_NQR_line_MHz": 1.08}, "V3": {"Vzz_1e21_V_per_m2": -4.3, "asymmetry": 0.0, "Vzz_axis": "along a", "isotope": "51V", "quadrupole_coupling_size_MHz": 5.4, "highest_NQR_line_MHz": 1.16}, "O1": {"Vzz_1e21_V_per_m2": 1.97, "asymmetry": 0.7, "isotope": "17O", "quadrupole_coupling_size_MHz": 1.22, "highest_NQR_line_MHz": 0.339}, "O2": {"Vzz_1e21_V_per_m2": 1.95, "asymmetry": 0.75, "isotope": "17O", "quadrupole_coupling_size_MHz": 1.21, "highest_NQR_line_MHz": 0.333}, "O3": {"Vzz_1e21_V_per_m2": 1.93, "asymmetry": 0.78, "isotope": "17O", "quadrupole_coupling_size_MHz": 1.2, "highest_NQR_line_MHz": 0.328}, "O4": {"Vzz_1e21_V_per_m2": 1.99, "asymmetry": 0.73, "isotope": "17O", "quadrupole_coupling_size_MHz": 1.23, "highest_NQR_line_MHz": 0.341}}}, "ground_state": {"method": "r²SCAN", "program": "dft", "energy_above_hull_meV_per_atom": 1, "magnetic_order": "ferromagnetic", "kind_of_order_is_decided_in_this_method": false}, "notes_on_the_results": {"notes": ["By Löwdin's projections, V1's d orbitals hold 3.27 electrons, and dxy + dx²−y² − (dxz + dyz)/2 − dz² is −0.01, with z along the axis of Vzz; V2's d orbitals hold 3.27 electrons, and dxy + dx²−y² − (dxz + dyz)/2 − dz² is −0.01, with z along the axis of Vzz; V3's d orbitals hold 3.27 electrons, and dxy + dx²−y² − (dxz + dyz)/2 − dz² is −0.01, with z along the axis of Vzz. These counts move charge from anions to cations, so they compare only between sites with like neighbours, and to about 0.03 electron. A positive imbalance makes Vzz more positive, but uneven p orbitals, which aren't counted, often outweigh it.", "The remaining notes are on the crystal's structure and ground state.", "The magnetic order is undecided, since the lowest states are too close to rank with confidence."]}, "run_times": {"this_property": ["r²SCAN single point with electric field gradients (24 atoms, 128 k-points, spin-polarised): 81 s on 16 vCPUs (Intel Xeon).", "r²SCAN single point (24 atoms, 128 k-points, spin-polarised): 44 s on 16 vCPUs (AMD EPYC).", "Together these used 33 vCPU-minutes."]}}